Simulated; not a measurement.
{"formula": "NaCuZr2F11", "space_group": "P-1", "property": "surface energy and band edges", "of": {"face": "(0 1 0)", "terminations": ["F, with NaF at 0.34 Å and F at 1.35 Å beneath it as cut", "F, with F at 1.35 Å beneath it as cut"]}, "method": {"name": "r²SCAN on a slab, with HSE06 for the band edges that are marked so", "program": "dft", "known_error": "Magnets with a gap are untested, and on ten faces of other crystals ionisation energies were on average 0.8 eV too low in r²SCAN and 0.4 eV off in HSE06, and up to 1.7 and 1.1 too low."}, "notes": ["The slab was started in the crystal's magnetic order, and no other was tried at the face.", "The moments are sizes, for each element's outermost atoms, however deep those lie. Each is within a sphere whose radius is about 0.4 of its atom's shortest bond, so a change in that bond at the face changes the value by that alone.", "The cut isn't flat, but goes round some atoms.", "The cut breaks 7.3 Na–F (2.20 to 2.45 Å), 4.8 Cu–F (2.33 Å) and 2.4 Zr–F (2.10 Å) bonds per nm², for the two new faces together.", "The slab's two sides differ, so its energy and stress are their means, and any pair of numbers is in the order of the terminations.", "The slab's atoms weren't shaken in DFT, so any distortion that orders the orbitals at the face may have been missed. In our tests with a U on six faces whose ions have a choice of orbitals, shaking lowered two surface energies, by 12 and 23%.", "The slab is bare and stoichiometric. A learned potential (PET-OMat) chose its cut and starting positions, from which r²SCAN relaxed it, with its middle held. A reconstruction may have been missed.", "The remaining notes are on the crystal's structure and ground state.", "r²SCAN can choose the wrong magnetic order, or give one to a crystal that really has none."], "caution": "Some of these results are doubtful; see the notes after them.", "structure": {"cell": {"a": 5.426, "b": 5.776, "c": 7.657, "alpha": 110.5, "beta": 96.31, "gamma": 106.27}, "sites": [["Na", "1a", 0, 0, 0], ["Cu", "1g", 0, 0.5, 0.5], ["Zr", "2i", 0.4853, 0.2679, 0.7636], ["F", "1f", 0.5, 0, 0.5], ["F", "2i", 0.1997, 0.9326, 0.7226], ["F", "2i", 0.2013, 0.3802, 0.6512], ["F", "2i", 0.2542, 0.5098, 0.3481], ["F", "2i", 0.2247, 0.8011, 0.1145], ["F", "2i", 0.3612, 0.3316, 0.0294]], "relaxed_in": "r²SCAN", "starting_structure": "a calculated one from the Materials Project", "slab": {"atoms": 60, "thickness_A": 20.3, "surface_cell": {"a": 5.43, "b": 7.66, "gamma": 83.7}}}, "values": {"mean_surface_energy_J_per_m2": 0.43, "ionisation_energy_eV": [6.4, 8.43], "electron_affinity_eV": [4.83, 6.86], "ionisation_energy_hse06_eV": [8.47, 10.5], "electron_affinity_hse06_eV": [3.39, 5.41], "mean_tensile_surface_stress_averaged_over_directions_N_per_m": 0.1, "outer_atoms_move_out_from_slab_middle_A": [{"F": -0.02}, {"F": 0.04}], "moment_within_spheres_of_topmost_atoms_μB": [{"Cu": 0.79}, {"Cu": 0.79}], "their_moment_within_spheres_in_the_crystal_μB": [{"Cu": 0.8}, {"Cu": 0.8}]}, "ground_state": {"method": "r²SCAN", "program": "dft", "energy_above_hull_meV_per_atom": 13, "magnetic_order": "ferromagnetic", "kind_of_order_is_decided_in_this_method": false}, "notes_on_the_results": {"notes": ["Relaxing moves F atoms by up to 1.0 Å, so the values are of a face that has rearranged, and may no longer end as it was cut.", "Another cut of this face gives 0.54 J/m², as the mean of its two sides.", "Another cut of this face gives 0.46 J/m².", "The remaining notes are on the crystal's structure and ground state.", "The magnetic order is undecided, since the lowest states are too close to rank with confidence.", "Without a U, the gap in r²SCAN of a compound with moments on an open d shell can be several times too narrow."]}, "run_times": {"this_property": ["The learned potential PET-OMat, first guess at the structure, which DFT may not use (15 atoms): 10 s on 4 vCPUs (AMD EPYC).", "The learned potential PET-OMat, screening and relaxations of candidate slabs, 4 runs: from 2.9 min (at most 96 atoms, 1 face) to 14 min (at most 96 atoms, 13 faces) on 16 vCPUs, summing to 23 min.", "r²SCAN relaxation in a fixed cell, 10 runs (spin-polarised, cell with vacuum): from 52 s (45 atoms, 9 k-points, 7 steps) to 5.4 min (120 atoms, 6 k-points, 8 steps) on 16 vCPUs (AMD EPYC), summing to 23 min.", "r²SCAN single point, 21 runs (spin-polarised): from 9 s (15 atoms, 60 k-points) to 2.2 min (120 atoms, 8 k-points, cell with vacuum) on 16 vCPUs (AMD EPYC), summing to 17 min.", "r²SCAN single point with band energies, 5 runs (spin-polarised, cell with vacuum): from 2.2 min (60 atoms, 12 k-points, bands at 29 k-points) to 5.1 min (150 atoms, 4 k-points, bands at 14 k-points) on 16 vCPUs (AMD EPYC), summing to 17 min.", "r²SCAN single point with band energies (15 atoms, 45 k-points, bands at 1 k-point, spin-polarised): 17 s on 4 vCPUs (AMD EPYC).", "HSE06 single point with band energies (15 atoms, 45 k-points, bands at 4 k-points, spin-polarised): 45 s on 16 vCPUs (AMD EPYC).", "HSE06 single point, 5 runs (spin-polarised, cell with vacuum): from 1.9 min (60 atoms, 4 k-points) to 11 min (90 atoms, 4 k-points) on 16 vCPUs (AMD EPYC), summing to 23 min.", "Together these used 28 vCPU-hours.", "These runs were for 5 cuts of its faces together."]}}